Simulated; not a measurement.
{"formula": "Mn6Rh5Pt", "space_group": "Immm", "property": "orbital make-up of the electronic states", "method": {"name": "r²SCAN, with Löwdin's projections of the states", "program": "our DFT code", "known_error": "In our tests on 61 crystals, our DFT code and VASP agreed within 0.05 eV on a centre and 1 point on a share nine times in ten, but another choice of orbitals often changes a share by 10 to 60% of itself, and typically moves a centre by 0.1 eV, or by 0.3 for an early metal's d and 0.7 for a metal's p."}, "notes": ["Our DFT code projects the states on free atoms' orbitals, made orthogonal by Löwdin's method, and our own script averages over energy, so counts and shares are approximate.", "A shell's centre is the mean energy of the middle 80% of its filled states, over all its element's atoms, and its marks are the means around their 10% and 90% points. Its count includes its share of the bonds, so a formally empty shell has one too.", "Energies are from the Fermi level, and states are counted down to −12 eV. A shell may have gaps between its marks, so its centre is a mean and needn't be a level. Weight in a distant band can pull a mark far out, and the centre too.", "Densities of states are of both spins, and are converged to about 5%, except beside narrow peaks and in dips. Those at the Fermi level are averaged over about 0.1 eV, so beside a steep edge they take in its tail.", "The rest of the states lies in shells that aren't named, such as most elements' outer s, or in no orbital, as between the atoms. Most metals' empty p shells aren't projected on, so their neighbours' counts and shares take in part of that weight.", "These states are calculated without spin–orbit coupling, which would split Pt 5d.", "The remaining notes are on the crystal's structure and ground state.", "r²SCAN can give a metal moments that are too large, or that the real one lacks, and can choose the wrong order.", "r²SCAN's large moments on Mn made several metals' volumes over 5% too large in our tests."], "caution": "The crystal's structure or ground state is in some doubt; see the notes after the results.", "values": {"filled_shells": {"Mn 3d": {"electrons_per_atom": 5.5, "centre_eV": -2.78, "lower_mark_eV": -4.7, "upper_mark_eV": -1.0}, "Rh 4d": {"electrons_per_atom": 8.5, "centre_eV": -2.57, "lower_mark_eV": -4.6, "upper_mark_eV": -0.8}, "Pt 5d": {"electrons_per_atom": 9.1, "centre_eV": -3.77, "lower_mark_eV": -5.3, "upper_mark_eV": -1.5}}, "states_at_the_fermi_level_per_eV_per_atom": 0.52, "mean_states_per_eV_per_atom_in_ranges_from_the_fermi_level": {"−1.5 to 0 eV": 1.11, "−0.3 to 0 eV": 0.56, "0 to 0.3 eV": 0.5, "0 to 1.5 eV": 0.41}, "shares_at_the_fermi_level_percent": {"Rh 4d": 53, "Mn 3d": 25, "Pt 5d": 4, "the rest": 17}, "states_at_the_fermi_level_per_eV_per_atom_of_its_element": {"Mn 3d": 0.27, "Rh 4d": 0.66, "Pt 5d": 0.26}}, "structure": {"cell": {"a": 4.262, "b": 6.206, "c": 12.854}, "sites": [["Mn", "4g", 0, 0.2453, 0], ["Mn", "8l", 0, 0.2523, 0.3325], ["Rh", "2b", 0, 0.5, 0.5], ["Rh", "4i", 0, 0, 0.1687], ["Rh", "4j", 0.5, 0, 0.3333], ["Pt", "2c", 0.5, 0.5, 0]], "relaxed_in": "r²SCAN", "starting_structure": "a calculated one from the Alexandria database"}, "ground_state": {"method": "r²SCAN", "program": "our DFT code", "energy_above_hull_meV_per_atom": 10, "magnetic_order": "antiferromagnetic", "kind_of_order_is_decided_in_this_method": false}, "notes_on_the_results": {"notes": ["Within 1.5 eV of the Fermi level the density of states, per eV and atom and averaged over about 0.1 eV, is highest (2.02) at the lower end of that range. Within 1.5 eV of the Fermi level it is lowest (0.31) at +0.80 eV.", "The remaining notes are on the crystal's structure and ground state.", "The magnetic order is undecided, since the lowest states are too close to rank with confidence.", "Against the structure on which the magnetic orders were first compared, the lowest one's relaxation strains the crystal by up to 2.1%."]}, "run_times": {"this_property": ["Our DFT code, r²SCAN single point with density of states (24 atoms, 144 k-points, 880-point k-mesh for the density of states, spin-polarised): 5.7 min on 16 vCPUs (Intel Xeon)."]}}